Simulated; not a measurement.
{"material": "amorphous Si₄₅B₃₀Ge₂₅ oxide", "family": "silicate glasses and oxynitrides", "design": {"base": "Si", "second": "Ge", "second_percent": 25, "third": "B", "third_percent": 30, "fourth": null, "fourth_percent": 0, "nitrogen": 0}, "nominal_atomic_percent": {"B": 10.53, "Ge": 8.77, "O": 64.91, "Si": 15.79}, "method": "One cell of this glass, which learned potentials quenched from the melt and DFT then relaxed. One cell's values scatter about the glass's. Springs kept the hot anions from pairing. So fast a quench leaves more disorder than a real glass has, and the composition may really crystallise or unmix. VASP then calculated the cells in r²SCAN+rVV10 at one k-point, without spin. A cell counts as relaxed if no force is over 0.15 eV/Å. A learned potential proposes how the ions follow a strain or a field, and directions in which it slides are pinned. That can leave one cell's modulus a fifth too high. The moduli are Voigt's averages, an upper bound. Neighbours are counted within 1.32 times the cation's usual distance to its three nearest anions, and their means are over the cations. The mean bond length averages each kind of bond's median. The formation energy is from the elements' crystals and molecules, whose runs had their own cutoff and k-meshes, with no correction. The electrons' responses are plain r²SCAN's. The spectrum is of independent electrons on a finer mesh, with the empty bands raised by HSE06's shift. Tauc's line is fitted where α is 30,000 to 100,000 per cm, and no gap is given where it ends well below the cells' lowest transitions. The index is at 633 nm, from ε∞ in a finite field, with that spectrum's dispersion.", "check_against_measurements": {"summary": "Against measurements on dense films and bulk glasses of oxides and oxynitrides, this method's mean error, and its root-mean-square error in a change, were: density 1% low and 5% (45 cases); Young's modulus 18% low and 21% (29 cases); index 1% high and 3% (34 cases); dielectric constant κ 3% low and 37% (76 cases); Tauc gap 13% low and 23% (31 cases, and 1 with no value). Over amorphous materials of all sorts, they were 1% high and 2% for 50 bond lengths, and 1% high and 13% for 53 coordination numbers. No formation energy or thermal conductivity was compared.", "properties": {"density": {"bar": "met", "least_change_taken_as_resolved": "12%"}, "Young's modulus": {"bar": "missed, with an error in a change of 21% (23% among films), against a bar of 11% and 64% for predicting no change", "least_change_taken_as_resolved": "26%"}, "refractive index": {"bar": "missed, with an error in a change of 4.1% among films, against a bar of 3.5% and 19% for predicting no change", "least_change_taken_as_resolved": "7%"}, "dielectric constant κ": {"bar": "missed, with an error in a change of 37% (45% among films), against a bar of 15% and 90% for predicting no change", "least_change_taken_as_resolved": "57%"}, "Tauc gap": {"bar": "missed, with an error in a change of 23%, against a bar of 9% and 39% for predicting no change", "least_change_taken_as_resolved": "26%"}, "mean bond length": {"bar": "missed, with an error in a change of 2.7% among films, against a bar of 2% and 22% for predicting no change", "least_change_taken_as_resolved": "4%"}, "mean coordination number": {"bar": "missed, with an error in a change of 13% (15% among films), against a bar of 10% and 69% for predicting no change", "least_change_taken_as_resolved": "17%"}}}, "atoms_in_the_cell": {"B": 10, "Ge": 9, "O": 65, "Si": 16}, "density_g_per_cm3": 2.354, "youngs_modulus_gpa": 40.241, "mean_coordination": 3.714, "mean_bond_length_angstrom": 1.598, "formation_energy_ev_per_atom": -2.483, "static_dielectric_constant": 4.003, "refractive_index": 1.473, "tauc_gap_ev": 5.7, "bulk_modulus_gpa": 27.729, "shear_modulus_gpa": 15.992, "electronic_dielectric_constant": 2.142, "hse06_gap_between_levels_at_gamma_ev": 5.446, "failures": [], "structure_from_the_learned_potential": {"cubic_cell_side_angstrom": 11.671, "positions_angstrom": {"B": [[1.006, 8.678, 8.712], [7.264, 8.47, 8.572], [0.903, 7.951, 4.141], [2.413, 10.611, 1.502], [2.335, 10.367, 7.487], [2.704, 3.692, 4.838], [10.774, 9.115, 10.238], [1.572, 10.229, 5.066], [7.882, 3.766, 6.726], [6.276, 5.356, 5.831]], "Ge": [[5.414, 6.969, 7.618], [0.839, 0.453, 3.167], [3.536, 8.451, 9.783], [1.911, 6.342, 1.955], [1.813, 3.862, 7.497], [5.86, 1.737, 6.998], [9.891, 4.836, 2.002], [4.079, 11.496, 10.94], [11.24, 6.44, 11.438]], "O": [[6.38, 9.47, 8.23], [10.029, 5.347, 0.344], [3.021, 0.986, 10.096], [10.378, 5.433, 5.387], [2.382, 5.183, 8.508], [4.258, 8.024, 3.723], [7.609, 11.156, 9.853], [4.512, 7.825, 6.369], [9.968, 6.288, 2.943], [1.71, 9.883, 6.402], [10.823, 0.678, 3.582], [1.554, 6.884, 3.579], [8.615, 2.094, 3.933], [6.406, 10.873, 2.273], [6.455, 8.77, 4.935], [8.581, 10.22, 4.881], [10.81, 2.793, 5.228], [4.451, 2.023, 7.965], [5.422, 0.511, 0.189], [7.929, 8.791, 2.763], [0.41, 5.54, 10.198], [1.569, 11.54, 4.689], [7.716, 9.636, 0.332], [1.469, 3.944, 4.314], [6.298, 3.281, 3.511], [1.143, 10.863, 2.034], [0.144, 4.239, 7.209], [1.866, 4.595, 1.811], [0.167, 9.444, 9.403], [11.323, 7.81, 4.655], [4.657, 7.31, 9.137], [3.084, 9.491, 1.924], [2.838, 11.576, 7.644], [3.718, 3.273, 4.027], [2.335, 7.288, 10.301], [2.895, 11.489, 0.627], [5.367, 1.613, 5.34], [8.796, 7.544, 4.929], [4.85, 1.24, 2.766], [1.481, 9.185, 4.21], [2.934, 3.878, 6.16], [11.141, 3.724, 2.506], [1.438, 1.986, 2.572], [7.407, 4.608, 5.74], [0.614, 7.037, 1.022], [8.042, 8.53, 9.673], [2.337, 9.327, 8.535], [7.234, 1.648, 1.71], [3.995, 9.618, 10.904], [10.573, 7.856, 10.71], [7.071, 2.908, 7.394], [5.922, 6.202, 4.809], [5.596, 8.504, 1.501], [9.533, 0.671, 5.94], [7.12, 7.296, 7.876], [5.535, 5.332, 7.01], [6.698, 0.229, 7.378], [9.927, 10.111, 10.573], [1.881, 2.293, 8.213], [9.148, 10.108, 7.579], [9.207, 3.767, 7.04], [5.018, 11.396, 9.347], [0.848, 7.408, 8.274], [3.474, 6.932, 1.472], [8.381, 4.023, 2.102]], "Si": [[8.327, 9.882, 10.541], [6.906, 9.452, 1.694], [4.118, 8.286, 2.125], [5.039, 2.35, 3.935], [9.959, 1.557, 4.63], [7.959, 8.805, 4.375], [5.254, 7.693, 4.92], [5.942, 0.648, 1.697], [6.439, 11.017, 8.744], [10.565, 4.064, 6.209], [8.98, 10.884, 6.282], [1.51, 6.281, 9.29], [3.125, 1.277, 8.526], [10.119, 6.731, 4.492], [1.06, 3.549, 2.778], [7.664, 2.764, 2.802]]}}, "structure_relaxed_by_dft": {"cubic_cell_side_angstrom": 11.667, "positions_angstrom": {"B": [[1.03, 8.687, 8.697], [7.262, 8.457, 8.557], [0.895, 7.95, 4.143], [2.406, 10.603, 1.509], [2.364, 10.379, 7.482], [2.704, 3.707, 4.833], [10.773, 9.117, 10.22], [1.576, 10.231, 5.066], [7.892, 3.755, 6.723], [6.276, 5.34, 5.831]], "Ge": [[5.407, 6.949, 7.615], [0.828, 0.458, 3.168], [3.549, 8.451, 9.791], [1.902, 6.346, 1.944], [1.828, 3.871, 7.494], [5.847, 1.737, 6.999], [9.885, 4.845, 2.005], [4.076, 11.493, 10.946], [11.236, 6.442, 11.417]], "O": [[6.374, 9.458, 8.213], [10.03, 5.343, 0.341], [3.016, 0.978, 10.095], [10.377, 5.416, 5.364], [2.407, 5.192, 8.5], [4.249, 8.003, 3.715], [7.599, 11.145, 9.833], [4.494, 7.806, 6.368], [9.966, 6.306, 2.935], [1.737, 9.883, 6.403], [10.807, 0.671, 3.585], [1.537, 6.88, 3.569], [8.607, 2.11, 3.956], [6.404, 10.865, 2.277], [6.438, 8.762, 4.935], [8.572, 10.202, 4.879], [10.822, 2.778, 5.241], [4.461, 2.041, 7.988], [5.426, 0.508, 0.196], [7.918, 8.775, 2.762], [0.415, 5.548, 10.173], [1.564, 11.547, 4.69], [7.716, 9.636, 0.328], [1.464, 3.964, 4.315], [6.287, 3.283, 3.522], [1.128, 10.861, 2.034], [0.16, 4.256, 7.204], [1.848, 4.598, 1.805], [0.176, 9.438, 9.389], [11.312, 7.806, 4.669], [4.665, 7.303, 9.141], [3.067, 9.48, 1.939], [2.863, 11.59, 7.627], [3.708, 3.279, 4.012], [2.335, 7.295, 10.304], [2.898, 11.483, 0.641], [5.339, 1.617, 5.344], [8.778, 7.527, 4.932], [4.847, 1.232, 2.773], [1.468, 9.187, 4.213], [2.947, 3.887, 6.156], [11.122, 3.727, 2.529], [1.434, 1.993, 2.588], [7.411, 4.595, 5.735], [0.613, 7.049, 1.005], [8.04, 8.528, 9.661], [2.362, 9.35, 8.545], [7.235, 1.645, 1.735], [4.011, 9.608, 10.925], [10.564, 7.861, 10.698], [7.084, 2.883, 7.379], [5.914, 6.193, 4.813], [5.589, 8.507, 1.497], [9.525, 0.656, 5.939], [7.117, 7.282, 7.858], [5.537, 5.307, 7.014], [6.668, 0.218, 7.365], [9.926, 10.115, 10.564], [1.887, 2.301, 8.208], [9.144, 10.082, 7.574], [9.217, 3.769, 7.041], [5.006, 11.377, 9.348], [0.895, 7.419, 8.247], [3.469, 6.931, 1.455], [8.372, 4.031, 2.117]], "Si": [[8.325, 9.88, 10.529], [6.904, 9.446, 1.688], [4.111, 8.281, 2.119], [5.025, 2.353, 3.934], [9.954, 1.557, 4.639], [7.943, 8.787, 4.374], [5.238, 7.682, 4.918], [5.942, 0.646, 1.706], [6.422, 11.004, 8.729], [10.575, 4.064, 6.208], [8.99, 10.86, 6.276], [1.528, 6.288, 9.277], [3.128, 1.284, 8.527], [10.112, 6.728, 4.493], [1.049, 3.558, 2.782], [7.657, 2.772, 2.818]]}}, "run_times": ["melt and quench on the learned potential PET-MAD-S 1.6 (with VASP's single points, to correct its pressure), 6 runs (97 to 102 atoms): 5,561 to 10,112 s each on 4 vCPUs (AMD EPYC, Intel Xeon).", "r²SCAN+rVV10 relaxation in VASP, 6 runs (97 to 102 atoms): 542 to 1,590 s each on 16 vCPUs (AMD EPYC).", "r²SCAN response to a field in VASP, 4 runs (97 to 102 atoms): 1,393 to 2,199 s each on 16 vCPUs (AMD EPYC, Intel Xeon).", "r²SCAN response to a field in VASP (again, by damped steps, as the Born charges had missed their sum rule), 3 runs (97 to 100 atoms): 1,505 to 3,624 s each on 16 vCPUs (AMD EPYC, Intel Xeon).", "r²SCAN+rVV10 force constants in VASP, 4 runs (97 to 102 atoms): 1,183 to 2,213 s each on 16 vCPUs (AMD EPYC).", "r²SCAN+rVV10 elastic constants in VASP, 6 runs (97 to 102 atoms): 1,456 to 2,553 s each on 16 vCPUs (AMD EPYC, Intel Xeon).", "HSE06 levels in VASP, 4 runs (97 to 102 atoms): 198 to 438 s each on 16 vCPUs (AMD EPYC).", "r²SCAN optical spectrum in VASP, 4 runs (97 to 102 atoms): 555 to 1,116 s each on 16 vCPUs (AMD EPYC, Intel Xeon)."]}